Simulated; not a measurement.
{"formula": "CuZnGaSe3", "space_group": "Cm", "property": "point defect", "of": {"defect": "Se vacancy", "site": ["Se", "2a", 0.4996, 0, 0.763]}, "method": {"name": "DD-RSH-CAM supercell at one k-point, with the atoms held where r²SCAN left them after a search in PBEsol, and corrected for its size", "program": "VASP 6.6.1, with our DFT code for the band gap and the permittivities, and pydefect 0.10.1 for the correction", "known_error": "Seven anion vacancies' levels were 0.2 eV from measured ones on average."}, "notes": ["Those differ slightly, which adds to the error of any difference between the runs, and can by itself fail a check.", "The remaining notes are on the crystal's structure and ground state.", "r²SCAN puts Cu's and Ag's filled d levels too high, so such a compound's gap is typically 0.6 to 1.1 eV too narrow, and can close."], "caution": "Some of these results are doubtful; see the notes after them.", "values": {"host_band_gap_eV": 1.73, "further_charges_may_be_stable": true}, "structure": {"cell": {"a": 13.153, "b": 3.971, "c": 5.63, "beta": 115.33}, "sites": [["Cu", "2a", 0, 0, 0], ["Zn", "2a", 0.3358, 0, 0.3422], ["Ga", "2a", 0.6635, 0, 0.6838], ["Se", "2a", 0.1636, 0, 0.4212], ["Se", "2a", 0.4996, 0, 0.763], ["Se", "2a", 0.8347, 0, 0.0857]], "relaxed_in": "r²SCAN", "starting_structure": "a calculated one from the Materials Project"}, "ground_state": {"method": "r²SCAN", "program": "our DFT code", "energy_above_hull_meV_per_atom": 15, "magnetic_order": "none"}, "notes_on_the_results": {"notes": ["Charges from +2 to 0 were calculated, in a supercell of 48 atoms whose images lie 9.7 Å apart. There, at one mean-value k-point, away from Γ, VASP relaxed nine defect structures with PBEsol, and then, with r²SCAN, the best at each charge that the defect held. A relaxation stops, often at its first step in the second functional, once it is predicted to gain under 4 meV more in the first or 8 meV in the second, and that gain is counted. One that runs out of steps may have up to 50 meV left. The size correction (after Kumagai and Oba) uses a static permittivity of 10.3 to 10.9 by axis, from our DFT code's perturbation theory with r²SCAN. That functional gives this crystal a direct gap of only 0.43 eV, so the permittivity is a rough one, from a coarse k-mesh that avoids the points of high symmetry. Of three sites it is on the one that is lowest at a charge of +2, by 0.16 and 0.30 eV in PBEsol. Its other charges were started only there, and on another site its levels may differ.", "VASP then ran DD-RSH-CAM on three of the defect's structures and on the perfect cell, with the atoms held. Those are the states that were stable in r²SCAN or might become so, and the hybrid hasn't tested any other charge. The valence-band top is the perfect cell's highest level, moved by r²SCAN's step from its k-point to the true top, and the gap of 1.7 eV is DD-RSH-CAM's by our DFT code. DD-RSH-CAM's share of exact exchange falls from 100% at short range to 12% at long range, which is the inverse of the crystal's electronic permittivity, and is half way between at 0.4 Å. In our tests DD-RSH-CAM gives Cu₂O its measured gap, but makes those of CuCl, CuBr and CuI 0.5 to 0.8 eV too wide.", "As the Fermi level rises through the gap, the defect's charge goes from +2 to 0. (+2/0) lies 0.59 eV above the valence-band top and 1.14 eV below the conduction-band bottom. It takes more than one electron at once (negative U), and there the charge +1 lies 0.71 eV higher. No negative state was found to be stable in the gap.", "Counting from the valence-band top, the study from r²SCAN's energies, in HSE06's gap of 1.2 eV, has (+2/0) at 0.17 eV. That puts (+2/0) 1.02 eV below HSE06's conduction-band bottom.", "At a charge of +2, its nearest Ga (at first 2.38 Å away) moves about 0.65 Å outwards, its 2 nearest Cu (at first 2.39 Å away) move about 0.6 Å outwards, and its nearest Zn (at first 2.43 Å away) moves about 0.65 Å outwards. At a charge of 0, its nearest Ga (at first 2.38 Å away) moves about 0.75 Å inwards, its 2 nearest Cu (at first 2.39 Å away) move about 0.45 Å outwards, and its nearest Zn (at first 2.43 Å away) moves about 0.05 Å outwards.", "No run was made at a negative charge, since the search stops where PBEsol shows no level of the defect's own for more electrons, so such a state isn't ruled out. Not every starting structure settled in the search for a distortion that traps an electron at a charge of +2, so a lower state at a charge of +1 may have been missed."]}, "run_times": {"this_property": ["Our DFT code, r²SCAN DFPT permittivity and Born charges with their ground state (6 atoms, 320 k-points, further k-points of its own for the field's response): 58 s on 16 vCPUs (AMD EPYC).", "Our DFT code, RPA@r²SCAN dielectric matrix at one q-point with its ground state (6 atoms, 6 k-points, 1,193 empty bands, 150 eV screening cutoff): 32 s on 16 vCPUs (AMD EPYC).", "Our DFT code, DD-RSH-CAM single point (6 atoms, 135 k-points): 93 s on 16 vCPUs (AMD EPYC).", "Our DFT code, DD-RSH-CAM's screened stand-in single point with band energies (6 atoms, 135 k-points, bands at 3 k-points): 2.2 min on 16 vCPUs (AMD EPYC).", "Our DFT code, r²SCAN single point (6 atoms, 64 k-points): 9 s on 4 vCPUs (AMD EPYC).", "Our DFT code, HSE06 single point with band energies (6 atoms, 135 k-points, bands at 3 k-points): 2.0 min on 16 vCPUs (AMD EPYC).", "Our DFT code, r²SCAN single point with band energies (6 atoms, 135 k-points, bands at 4 k-points): 13 s on 4 vCPUs (AMD EPYC).", "Our DFT code, r²SCAN DFPT permittivity and Born charges with their ground state (6 atoms, 72 k-points): 1.7 min on 16 vCPUs (AMD EPYC).", "Our DFT code, r²SCAN DFPT Γ-point phonons with their ground state (6 atoms, 72 k-points): 6.8 min on 16 vCPUs (AMD EPYC).", "pydefect, finite-size charge corrections, 13 runs: 2 to 3 s each on 4 vCPUs, summing to 29 s.", "Its runs, timed or not, include those on the perfect crystal, and the semilocal search for the defect's structures."]}}